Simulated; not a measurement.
{"formula": "Rb2TiCl4", "space_group": "I4/mmm", "property": "magnetic ground state among collinear orders", "method": {"name": "r²SCAN+U+rVV10 (U = 1.4 eV on Ti)", "program": "dft", "known_error": "On oxides and halides with a U in our tests, it told rightly whether a magnet has a net moment or is an antiferromagnet in 158 of 184, missed measured ordered moments by 0.3 μB on average, and gave an order to 10 of 11 that really have none. Its competing phases and elements may have used any of our builds. Put on one zero, their energies agreed within 0.13 meV per atom in nine of ten, but about one magnetic run in fifty ended in another state."}, "notes": ["The moments are spins alone, and a site's is that within a sphere whose radius is about 0.4 of its atom's shortest bond.", "In our tests on five chlorides and bromides, the gap in r²SCAN with a U was up to 1.5 eV too narrow."], "caution": "Some of these results are doubtful; see the notes after them.", "structure": {"cell": {"a": 5.039, "c": 16.108}, "sites": [["Rb", "4e", 0, 0, 0.359], ["Ti", "2a", 0, 0, 0], ["Cl", "4c", 0, 0.5, 0], ["Cl", "4e", 0, 0, 0.1588]], "relaxed_in": "r²SCAN+U+rVV10 (U = 1.4 eV on Ti)", "starting_structure": "a calculated one from the Alexandria database"}, "values": {"magnetic_order": "antiferromagnetic", "kind_of_order_is_decided_in_this_method": true, "net_moment_μB_per_formula_unit": 0.0, "site_moments_μB": {"Ti": [1.54, -1.54]}, "list_of_orders": [{"order": "the ground state's order (spins opposed in all of the Ti–Ti pairs at 5.05 Å, none at 7.14 Å and none at 8.80 Å)", "energy_meV_per_magnetic_atom": -27}, {"order": "spins opposed in all of the Ti–Ti pairs at 5.05 Å, none at 7.14 Å and all at 8.80 Å", "energy_meV_per_magnetic_atom": -27}, {"order": "spins opposed in half of the Ti–Ti pairs at 5.05 Å, all at 7.14 Å and none at 8.80 Å", "energy_meV_per_magnetic_atom": -14.3}, {"order": "spins opposed in half of the Ti–Ti pairs at 5.05 Å, all at 7.14 Å and all at 8.80 Å", "energy_meV_per_magnetic_atom": -14.3}, {"order": "parallel spins", "energy_meV_per_magnetic_atom": 0}]}, "ground_state": {"method": "r²SCAN+U+rVV10", "program": "dft", "energy_above_hull_meV_per_atom": 4}, "notes_on_the_results": {"notes": ["By their coarse meshes of k-points, the list's energies can be several meV off.", "Spins are opposed in all of the Ti–Ti pairs at 5.04 Å and in none at 7.13 Å. The spins form alternating (110) layers, 3.6 Å apart. The pairs that Cl bridges at over 140° are Ti–Cl–Ti at 5.04 Å (180°), all opposed.", "This is the lowest state found from eight collinear starts. The list's distances and energies, per Ti, are from rougher runs with fewer k-points, on the structure relaxed from parallel spins. With the two compared states relaxed and with the full k-points, this state lies 28 meV per Ti below parallel spins. The list leaves out further states, from −13.9 up.", "The electrons with a U may settle in several states, and this is the lowest that a search found in this cell. The orbitals with a U have less symmetry than the starting structure, and the atoms were free to follow. A run that starts from free atoms' orbitals, with high parallel spins, ends instead in a metal. That lies 51 meV per atom above the lowest state that a search of the orbitals finds, with both on a starting guess that a learned potential had relaxed and DFT hadn't."]}}